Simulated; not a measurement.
{"material": "GaN with Sc on 50% of the cation sites, stress-free", "wanted": "its permittivity, stiffness and piezoelectric constants", "series": ["GaN with n Sc on cation sites, in a cell of 48 formula units, stress-free: the number n changes", "GaN with 24 X on cation sites, in a cell of 48 formula units, stress-free: the element X changes", "GaN with 24 Sc on cation sites, in a cell of 48 formula units, stress-free: the dopants' arrangement changes"], "method": "Plane-wave PAW DFT in our DFT code, at 0 K, in a neutral periodic cell of 48 formula units, Ga24Sc24N48, with a smooth cutoff centred at 570 eV (510 in HSE06). Structures were searched with the learned potential PET-MAD, and relaxed on the forces of r²SCAN+rVV10. The cations are in one fixed quasi-random arrangement. The cell's a and c are relaxed, and it keeps its hexagonal shape. Values in r²SCAN, PBEsol, LDA and HSE06 are each relaxed again in that functional, on its own lattice. Gaps are between the last filled and the first empty level on four k-points that include Γ, after a search for lower electronic states. Optical permittivities and Born charges are by perturbation theory, on k-points that our DFT code refines. The ions' harmonic response, the stiffness and the Berry phases are by finite differences on a shifted 2×2×2 k-mesh, and in HSE06 on those four points.", "definitions": "Permittivities are relative and at fixed strain, stiffnesses are at fixed field, and piezoelectric constants are the proper ones. All are those of one domain, with no part from moving walls, hopping defects or a change of phase. Axis 3 is c, from a cation to the anion that it bonds along c, and the tensors are averaged about it. d33f = e33/C33 and e31f = e31 − e33·C13/C33 are a clamped film's, kt² = e33²/(e33² + ε₀·ε33·C33), and the sound speed is the longitudinal one at open circuit. The effective polar frequency is that at which one vibration with all the Born charges' strength would give the ions' part of the permittivity. The shifts are means along axis 3, for a field or a strain along it, and linearity is tested only there. Coordinations are Hoppe's effective ones.", "known_errors": ["Mean errors of r²SCAN+rVV10 against measurements at room temperature, with marks that were set beforehand: undoped wurtzites' stiffness, 5% on 15 values (mark 10%); undoped wurtzites' piezoelectric constants, 17% on 6 values (mark 20%); undoped wurtzites' static permittivity, 8% on 5 values (mark 15%); d33 in wurtzite alloys other than AlScN, 57% on 4 values (mark 30%), which misses; their gain in d33, 37% on 6 changes with doping (mark 50%); wurtzites' optical permittivity, 12% on 11 values (mark 10%) and 37% on 5 changes with doping (mark 50%), which misses.", "For GaN alone, the sizes were off by these amounts: static permittivity +0 to +1% (2 values); stiffness −2 to +5% (5 values); optical permittivity +1% (1 value).", "Most alloys' measured values are films' or resonators', and laboratories differ by up to about half, so that error may not all be the method's. Strained films, GaN's piezoelectric constants and hosts other than AlN, GaN and ZnO weren't checked against measurements.", "Against denser k-meshes, in three alloys, the semilocal permittivities, stiffnesses and e33 moved by 0.2% at most, and the shears' e by under 2%.", "In 8 polar cells VASP, along our DFT code's patterns of shifts, differed on average by 12.6% in the ions' part of ε33, 1.2% in e33 and 0.3% in C33.", "In 12 nitride alloys, the standard deviation between two or three quasi-random arrangements was 0 to 8% in e33, 1 to 12% in d33f and 0 to 5% in ε33."], "phases": {"wurtzite": {"static_permittivity_33": {"r²SCAN+rVV10": 15.6, "r²SCAN": 15.33, "PBEsol": 16.47, "LDA": 16.6, "HSE06": 14.69}, "static_permittivity_11": {"r²SCAN+rVV10": 11.09, "r²SCAN": 11.15, "PBEsol": 11.73, "LDA": 11.5, "HSE06": 10.67}, "optical_permittivity_33": {"r²SCAN+rVV10": 6.13, "r²SCAN": 6.1, "PBEsol": 6.72, "LDA": 6.68, "HSE06": 5.66}, "optical_permittivity_11": {"r²SCAN+rVV10": 5.89, "r²SCAN": 5.86, "PBEsol": 6.39, "LDA": 6.37, "HSE06": 5.45}, "e33_C_per_m2": {"r²SCAN+rVV10": 2.75, "r²SCAN": 2.53, "PBEsol": 2.75, "LDA": 3.07, "HSE06": 2.5}, "e31_C_per_m2": {"r²SCAN+rVV10": -0.62, "r²SCAN": -0.57, "PBEsol": -0.61, "LDA": -0.67, "HSE06": -0.57}, "e15_C_per_m2": {"r²SCAN+rVV10": -0.19, "r²SCAN": -0.17, "PBEsol": -0.19, "LDA": -0.21, "HSE06": -0.17}, "d33_pm_per_V": {"r²SCAN+rVV10": 46.6, "r²SCAN": 37.2, "PBEsol": 51.9, "LDA": 67.7, "HSE06": 35.2}, "d31_pm_per_V": {"r²SCAN+rVV10": -16.1, "r²SCAN": -13.0, "PBEsol": -17.9, "LDA": -23.0, "HSE06": -12.2}, "d15_pm_per_V": {"r²SCAN+rVV10": -2.3, "r²SCAN": -2.1, "PBEsol": -2.5, "LDA": -2.5, "HSE06": -2.1}, "d33f_pm_per_V": {"r²SCAN+rVV10": 18.4, "r²SCAN": 16.1, "PBEsol": 19.64, "LDA": 22.26, "HSE06": 15.57}, "e31f_C_per_m2": {"r²SCAN+rVV10": -3.03, "r²SCAN": -2.62, "PBEsol": -3.09, "LDA": -3.7, "HSE06": -2.58}, "thickness_coupling_kt2_percent": {"r²SCAN+rVV10": 26.8, "r²SCAN": 23.1, "PBEsol": 27.0, "LDA": 31.8, "HSE06": 23.0}, "C33_GPa": {"r²SCAN+rVV10": 150, "r²SCAN": 157, "PBEsol": 140, "LDA": 138, "HSE06": 161}, "C11_GPa": {"r²SCAN+rVV10": 266, "r²SCAN": 264, "PBEsol": 255, "LDA": 270, "HSE06": 271}, "C12_GPa": {"r²SCAN+rVV10": 151, "r²SCAN": 145, "PBEsol": 146, "LDA": 160, "HSE06": 145}, "C13_GPa": {"r²SCAN+rVV10": 131, "r²SCAN": 127, "PBEsol": 126, "LDA": 136, "HSE06": 128}, "C44_GPa": {"r²SCAN+rVV10": 83, "r²SCAN": 82, "PBEsol": 78, "LDA": 83, "HSE06": 84}, "sound_speed_along_c_km_per_s": {"r²SCAN+rVV10": 6.6, "r²SCAN": 6.62, "PBEsol": 6.39, "LDA": 6.46, "HSE06": 6.69}, "gap_eV": {"r²SCAN+rVV10": 3.07, "r²SCAN": 3.11, "PBEsol": 2.63, "LDA": 2.74, "HSE06": 3.88}, "lattice_constants_A": {"r²SCAN+rVV10": [3.383, 5.098], "r²SCAN": [3.383, 5.136], "PBEsol": [3.38, 5.091], "LDA": [3.358, 5.008], "HSE06": [3.379, 5.139]}, "what_explains_them_in_r²SCAN+rVV10": {"c_over_a": 1.507, "mean_u": 0.3997, "least_and_most_buckling_of_a_column_A": [0.4, 0.6], "volume_per_cation_site_A3": 25.26, "density_g_per_cm3": 4.69, "by_element": {"Ga": {"coordination": 4.0, "bond_A": 1.966, "bader_charge_e": 1.64, "born_charge_11_33_e": [2.77, 2.86], "shift_against_N_pm_per_MV_per_cm": 0.32, "shift_against_N_pm_per_percent_of_strain": 1.0}, "Sc": {"coordination": 4.0, "bond_A": 2.087, "bader_charge_e": 1.89, "born_charge_11_33_e": [3.06, 3.33], "shift_against_N_pm_per_MV_per_cm": 0.51, "shift_against_N_pm_per_percent_of_strain": 2.5}, "N": {"coordination": 3.9, "bond_A": 2.018, "bader_charge_e": -1.76, "born_charge_11_33_e": [-2.91, -3.09]}}, "largest_shear_stress_that_the_held_shape_leaves_GPa": 0.5, "effective_polar_frequency_11_33_per_cm": [536, 423], "ions'_part_of_the_permittivity_33": {"linear": 9.47, "between fields of ±1 MV/cm": 9.48}, "with_the_ions_clamped": {"e33_C_per_m2": -0.77, "C33_GPa": 315}, "ions'_part_of_e33_C_per_m2": {"linear": 3.53, "between strains of ±0.5%": 3.53}}}}, "changes": {"from": "GaN, stress-free", "the wurtzite phase's static permittivity along c": {"r²SCAN+rVV10": 5.06, "r²SCAN": 4.7, "PBEsol": 5.28, "LDA": 5.9, "HSE06": 4.41, "methods_agree_on_the_sign": "yes"}, "the wurtzite phase's e33, in C/m²": {"r²SCAN+rVV10": 1.96, "r²SCAN": 1.8, "PBEsol": 2.0, "LDA": 2.26, "HSE06": 1.73, "methods_agree_on_the_sign": "yes"}, "the wurtzite phase's d33 with its plane clamped, in pm/V": {"r²SCAN+rVV10": 16.44, "r²SCAN": 14.28, "PBEsol": 17.68, "LDA": 20.28, "HSE06": 13.65, "methods_agree_on_the_sign": "yes"}, "the wurtzite phase's thickness coupling kt², in %": {"r²SCAN+rVV10": 25.2, "r²SCAN": 21.7, "PBEsol": 25.5, "LDA": 30.1, "HSE06": 21.4, "methods_agree_on_the_sign": "yes"}, "the wurtzite phase's C33, in GPa": {"r²SCAN+rVV10": -254, "r²SCAN": -242, "PBEsol": -242, "LDA": -271, "HSE06": -240, "methods_agree_on_the_sign": "yes"}}, "r²SCAN+rVV10_structure_of_the_wurtzite_phase": {"cell_A": [[10.149, 0.0, 0.0], [0.0, 11.719, 0.0], [0.0, 0.0, 10.196]], "fractional_positions": {"Ga": "0.9947 0.0040 0.0020; 0.1668 0.2429 0.0014; 0.9979 0.0086 0.5041; 0.1537 0.2545 0.5056; 0.9953 0.1740 0.7565; 0.1603 0.4118 0.7566; 0.9933 0.6634 0.2567; 0.9920 0.4934 0.5097; 0.9959 0.6606 0.7488; 0.3372 0.1750 0.2623; 0.5024 0.4120 0.2609; 0.5109 0.2503 0.5086; 0.5107 0.9197 0.2554; 0.5036 0.9215 0.7509; 0.8339 0.2505 0.0015; 0.6710 0.0049 0.5073; 0.8330 0.2501 0.5089; 0.6727 0.1683 0.7560; 0.8307 0.4142 0.7545; 0.6648 0.4938 0.0028; 0.8323 0.9122 0.2614; 0.6776 0.4991 0.5051; 0.8319 0.7410 0.5053; 0.6760 0.6618 0.7589", "Sc": "0.9971 0.1646 0.2460; 0.1603 0.4123 0.2422; 0.9948 0.4961 0.9872; 0.1610 0.7500 0.0020; 0.1597 0.9209 0.2446; 0.1537 0.7506 0.4933; 0.1646 0.9222 0.7500; 0.3368 0.0078 0.0075; 0.4997 0.2535 0.9928; 0.3381 0.0042 0.4830; 0.3306 0.1688 0.7335; 0.5066 0.4194 0.7373; 0.3361 0.4953 0.0004; 0.5015 0.7513 0.9860; 0.3360 0.6683 0.2543; 0.3277 0.4911 0.4920; 0.5125 0.7525 0.5065; 0.3276 0.6650 0.7405; 0.6767 0.9995 0.9929; 0.6654 0.1640 0.2491; 0.8288 0.4181 0.2499; 0.8399 0.7525 0.9949; 0.6681 0.6666 0.2418; 0.8377 0.9180 0.7311", "N": "0.9830 0.9958 0.1940; 0.1754 0.2388 0.1935; 0.9943 0.1693 0.4499; 0.1474 0.4122 0.4457; 0.0027 0.0179 0.6941; 0.1504 0.2560 0.6958; 0.9981 0.1685 0.9509; 0.1661 0.4033 0.9524; 0.9945 0.5080 0.1895; 0.1571 0.7454 0.2131; 0.9858 0.6538 0.4493; 0.1546 0.9252 0.4494; 0.9972 0.4952 0.7060; 0.1514 0.7495 0.6996; 0.0008 0.6642 0.9379; 0.1615 0.9257 0.9624; 0.3456 0.0085 0.2204; 0.4934 0.2540 0.2006; 0.3329 0.1852 0.4603; 0.5154 0.4126 0.4583; 0.3416 0.9940 0.6911; 0.5133 0.2460 0.7016; 0.3261 0.1715 0.9368; 0.5074 0.4216 0.9387; 0.3402 0.4941 0.2138; 0.4994 0.7613 0.1966; 0.3355 0.6684 0.4637; 0.5182 0.9223 0.4474; 0.3201 0.4911 0.6982; 0.5135 0.7515 0.7143; 0.3288 0.6648 0.9487; 0.5017 0.9229 0.9415; 0.6738 0.9906 0.1987; 0.8314 0.2515 0.1916; 0.6715 0.1667 0.4540; 0.8333 0.4112 0.4550; 0.6624 0.0074 0.7008; 0.8320 0.2518 0.7009; 0.6758 0.1709 0.9494; 0.8212 0.4090 0.9464; 0.6534 0.4940 0.1938; 0.8421 0.7542 0.2004; 0.6756 0.6589 0.4462; 0.8352 0.9147 0.4605; 0.6814 0.5054 0.6954; 0.8345 0.7391 0.6982; 0.6733 0.6552 0.9535; 0.8468 0.9205 0.9325"}}, "run_times": ["one phase's search with PET-MAD, and its r²SCAN+rVV10 relaxations in our DFT code (96 atoms): 161 s on 4 vCPUs (AMD EPYC).", "one phase's search with PET-MAD, and its r²SCAN+rVV10 relaxations in our DFT code (96 atoms): 159 s on 8 vCPUs (AMD EPYC).", "r²SCAN+rVV10 relaxations and responses to fields and strains, for 1 phase, in our DFT code (96 atoms): 114 s on one H200.", "the phases relaxed again in r²SCAN, in our DFT code, with steps from PET-MAD (96 atoms): 82 s on 4 vCPUs (AMD EPYC).", "r²SCAN relaxations and responses to fields and strains, for 1 phase, in our DFT code (96 atoms): 82 s on one H200.", "the phases relaxed again in PBEsol, in our DFT code, with steps from PET-MAD (96 atoms): 43 s on 4 vCPUs (AMD EPYC).", "PBEsol relaxations and responses to fields and strains, for 1 phase, in our DFT code (96 atoms): 75 s on one H200.", "the phases relaxed again in LDA, in our DFT code, with steps from PET-MAD (96 atoms): 73 s on 4 vCPUs (AMD EPYC).", "LDA relaxations and responses to fields and strains, for 1 phase, in our DFT code (96 atoms): 64 s on one H200.", "HSE06 relaxations and responses to fields and strains, for 1 phase, in our DFT code (96 atoms): 199 s on one H200."]}